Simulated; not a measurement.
{"formula": "KGaSnSe4", "space_group": "I222", "property": "relaxed structure and ground state", "method": {"name": "revPBE", "program": "dft", "in_general": "The crystal is relaxed with density functional theory in a plane-wave PAW code, using revPBE, a GGA functional, with spin. DFT starts from a learned potential's guess (PET-MAD or PET-OMat) where that lies near the starting structure, and from the starting structure too where the guess goes far. A few collinear magnetic orders are tried wherever a moment survives, and the relaxation keeps the starting symmetry unless such an order lowers it. All this is at 0 K, for perfectly ordered crystals, without zero-point energy, spin–orbit coupling, a Hubbard U or long-range dispersion forces.", "caveats": ["The real crystal is tetragonal, of the TlSe type, with Ga and Sn mixed on one site and half its K sites empty. This is an ordered model of it, in I222."]}, "values": {"volume_Å3_per_atom": 37.65, "density_g_per_cm3": 3.42, "formation_energy_eV_per_atom": -0.712, "band_gap_eV": 1.9, "least_direct_gap_eV": 1.9, "magnetic_order": "none"}, "structure": {"cell": {"a": 6.595, "b": 8.979, "c": 8.902}, "sites": [["K", "2a", 0, 0, 0], ["Ga", "2c", 0, 0, 0.5], ["Sn", "2d", 0, 0.5, 0], ["Se", "8k", 0.2381, 0.1524, 0.6499]], "relaxed_in": "revPBE", "starting_structure": "a guess, made by ordering the partly filled sites of an entry of the Crystallography Open Database", "before_relaxation": {"space_group": "I222", "cell": {"a": 6.403, "b": 8.186, "c": 8.186}, "sites": [["K", "2a", 0, 0, 0], ["Ga", "2c", 0, 0, 0.5], ["Sn", "2d", 0, 0.5, 0], ["Se", "8k", 0.235, 0.1625, 0.6625]]}}, "notes_on_the_results": {"notes": ["Relaxed KGaSnSe₄: space group I222, 7 atoms in the primitive cell, 37.65 Å³ per atom, 3.42 g/cm³", "Neighbours: K has 8 Se (4 at 3.75 and 4 at 3.81 Å). Ga has 4 Se at 2.47 Å [GaSe₄ tetrahedron, angles 101 to 115°]. Sn has 4 Se at 2.58 Å [SnSe₄ tetrahedron, angles 96 to 118°]. Se has 1 Ga at 2.47 Å, 1 Sn at 2.58 Å (Ga–Se–Sn 82°) and 2 K at 3.75 and 3.81 Å. The shortest Ga–Sn distance is 3.30 Å.", "Formation energy: −0.712 eV per atom, from bcc K (space group Im-3m), α-Ga (space group Cmce), grey Sn (space group Fd-3m) and trigonal Se (space group P3_121).", "Magnetism: no moments survive from a start with parallel spins.", "Band gap (revPBE): 1.90 eV, direct, at the zone-boundary point k = (0, 1, 0). Here k is in the reciprocal axes of the conventional cell."]}, "run_times": {"this_calculation": ["The learned potential PET-MAD, first guess at the structure, which DFT may not use (7 atoms): 12 s on 4 vCPUs (AMD EPYC).", "revPBE single point (7 atoms, 45 k-points, spin-polarised): 12 s on 4 vCPUs (AMD EPYC).", "revPBE relaxation, 3 runs (7 atoms): from 10 s (32 k-points, 5 steps) to 16 s (45 k-points, 7 steps) on 4 vCPUs (AMD EPYC), summing to 38 s.", "revPBE single point with band energies, 2 runs (7 atoms, 32 k-points): 5 s (bands at 4 k-points) and 11 s (bands at 51 k-points) on 4 vCPUs (AMD EPYC).", "Together these used 5.2 vCPU-minutes."]}}